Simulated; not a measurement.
{"film": "amorphous In–Ga–Zn oxide (In:Ga:Zn = 3:1:1)", "defect": "one added H", "method": "Plane-wave PAW DFT in VASP 6.6.1, with the potentials In_d, Ga_d_GW, Zn, O and H, at 450 eV, in a periodic amorphous cell of about 72 metal atoms, made self-consistent at the one k-point (¼, ¼, ¼). Each run begins with a rough one in PBEsol, which in a charged cell gives a BRMIX warning, as it starts from neutral atoms. Every run is a single point at a structure that r²SCAN relaxed in our DFT code, in a cell that a learned potential had quenched. A defect's structure is a minimum from a search about one site. It needn't be the lowest there, nor its charge the stable one. The cell has one defect for about 100 O, and a uniform background cancels any charge. Its O are matched to the perfect film's by the least movement, which also names any vacant site, and a distance from the defect is from the nearest of that site and its H. r²SCAN and LAK are meta-GGAs, and HSE06 is a screened hybrid. A quadrupole coupling, as NMR sees it, is C_Q = eQV_zz/h, where V_zz is the largest principal value in size of the electric field gradient at the nucleus, with the atoms at rest and no spin. η is that tensor's asymmetry, from 0 to 1, and near 1 the sign of C_Q means little. Q is 2.85783 for ²H, −25.58 for ¹⁷O, 772 for ¹¹⁵In, 107 for ⁷¹Ga and 122 for ⁶⁷Zn, in mb (Pyykkö, Mol. Phys. 116, 1328, 2018), the last good to 8%. The cores are frozen, so their polarisation is left out. The atoms described are any H, any hydroxyl's O, the nearest metal to any H on metal and, where electrons are trapped, the nearby metal or pair of metals whose spheres gain most s electrons in r²SCAN. Beside an H, those must also match the metals that hold the electrons in our DFT code. If that leaves no O or no metal, the most changed one is added, which is that within 4 Å whose 1s level the defect moves most, up or down. In, Ga and Zn count as bonded to O within 2.65, 2.35 and 2.5 Å, and to H within 2.45, 2.2 and 2.25, and H to O within 1.3.", "film's_making": "The film is modelled by 8 cubic, periodic and stoichiometric cells of 168 atoms, with no surface and no hydrogen of their own. A learned potential cooled each from a melt, at 10 K/ps from 1,900 to 700 K, at no pressure. r²SCAN relaxed the cells to zero pressure, though a cube keeps a shear stress of about 1 GPa, and aged them: it put a vacancy (neutral, and +2) or a proton at each O, or a hydride beside each metal atom, relaxed, undid that and relaxed again, and kept any form that was over 0.04 eV lower with no O–O or metal–metal bond. A wider search can still find lower ones. A sputtered or ALD film isn't made so, and its structure may differ.", "known_errors": "Against PySCF's r²SCAN with all electrons in 11 small molecules, the gradients at In, Ga and Zn were on average 10 to 12% too small with the usual potentials, and 2 to 4% with semicore ones, which free the next s and p shells. With either they were about 4% too small at O, and 3% too large at H. In four cells of amorphous InGaZnO₄, semicore potentials raised In's by 10%, Ga's by 9% and Zn's by 4%. No value here is corrected for that. In five defects' cells with the usual potentials, a cutoff of 600 eV or four k-points moved an element's in r²SCAN by under 1% on average. No larger cell was tried, and no second code has repeated a film.", "lab_check": "Against seven measured couplings of Zn, Ga and O in crystalline oxides and hydroxides, r²SCAN's median miss was 20%, which misses our bar of 15%, LAK's 20% and HSE06's 18%. r²SCAN's were 20 to 26% too small at three Ga, 43% at the one Zn, and up to 17% too large at three O. With semicore potentials, which we tried afterwards, its median miss was 18%. We found none at In or H, or in a film.", "series": "Quadrupole couplings: added H atoms in amorphous In–Ga–Zn oxide (In:Ga:Zn = 3:1:1)", "cell": {"name": "cell 7, site 113", "atoms_with_no_defect": "In42 Ga14 Zn14 O98", "side_Å": 12.91, "film's_density_g/cm³": 6.27}, "charge": "−1", "hydrogen_is": "a hydroxyl", "atoms_within_4_Å_of_the_defect_or_described_below,_by_their_numbers_in_this_cell,_xyz_in_Å": "H 168: 0.00 0.00 0.00; O 109: -0.45 0.86 -0.11; O 122: 0.88 -1.55 0.09; Ga 52: 1.50 -1.30 -1.63; O 102: -2.19 -1.40 0.00; Ga 54: -0.71 -2.53 0.45; O 121: 0.73 0.03 -2.58; In 14: -2.63 0.80 0.04; In 28: -0.35 1.81 -2.06; O 113: 2.83 0.68 1.30; In 36: 1.45 2.25 1.73; O 142: -1.24 -2.08 2.30; Zn 61: 0.27 -1.29 3.14; O 101: -2.65 0.73 2.07; O 155: -2.06 2.72 -0.85; Zn 62: -1.22 1.55 3.04; O 107: 0.59 3.44 -0.99; O 75: 3.36 -0.87 -1.59; Ga 48: 3.78 0.50 -0.28; Ga 55: -2.94 -1.89 -1.56; In 1: -0.71 3.85 0.59; O 129: 1.22 -2.99 -2.32", "about_this_form": ["Its H is bonded as at charge +1, and metals nearby trap the two further electrons. Except in Ga-rich films with no In, such forms nearly always lie over their site's form at +1 in HSE06, even with the Fermi level at the conduction edge."], "nuclei": [{"nucleus": "²H of atom 168", "is": "a hydroxyl's H", "neighbours_(and_how_many_O_each_metal_has)": "nearest O at 0.979 and 1.78 Å; its O has In at 2.17 Å (6 O), In at 2.18 Å (6 O)", "C_Q_MHz": {"r²SCAN": 0.246, "LAK": 0.245, "HSE06": 0.247}, "η": {"r²SCAN": 0.04, "LAK": 0.04, "HSE06": 0.04}}, {"nucleus": "¹⁷O of atom 109", "is": "a hydroxyl's O", "neighbours_(and_how_many_O_each_metal_has)": "In at 2.17 Å (6 O), In at 2.18 Å (6 O); H at 0.979 Å", "from_the_defect_Å": 0.98, "in_the_perfect_film": "Zn at 1.93 Å (4 O), In at 2.03 Å (5 O), In at 2.08 Å (6 O)", "moved_from_there_Å": 2.31, "in_the_perfect_film_in_r²SCAN": {"C_Q_MHz": 4.69, "η": 0.86}, "C_Q_MHz": {"r²SCAN": -5.38, "LAK": -5.58, "HSE06": -5.5}, "η": {"r²SCAN": 0.29, "LAK": 0.25, "HSE06": 0.32}}, {"nucleus": "¹¹⁵In of atom 36", "is": "a metal with a share of the trapped electrons", "neighbours": "O at 2.13, 2.20 and 2.30 Å; nearest metal In at 2.93 Å", "from_the_defect_Å": 3.19, "in_the_perfect_film": "O at 2.03, 2.07, 2.15, 2.31 and 2.35 Å; nearest metal Ga at 3.04 Å", "moved_from_there_Å": 0.98, "s_electrons_gained_in_r²SCAN": 0.2, "in_the_perfect_film_in_r²SCAN": {"C_Q_MHz": 274, "η": 0.88}, "C_Q_MHz": {"r²SCAN": -418, "LAK": -427, "HSE06": -445}, "η": {"r²SCAN": 0.27, "LAK": 0.26, "HSE06": 0.28}}], "other_atoms_within_4_Å": {"columns": "the atom (and its neighbours), its distance from the defect in Å, C_Q in MHz in the perfect film in r²SCAN, the same here in r²SCAN, LAK and HSE06, and η here in r²SCAN", "rows": ["O 122 (InGa2) 1.78 3.94 3.70 -3.50 -3.81 1.00", "Ga 52 (4 O) 2.57 -16.0 -15.4 -15.4 -16.0 0.16", "O 102 (InGa2) 2.60 4.81 3.77 3.45 4.02 0.30", "Ga 54 (5 O) 2.66 -15.0 -17.2 -17.3 -17.8 0.29", "O 121 (InGaZn) 2.68 5.17 4.50 4.11 4.77 0.75", "In 14 (6 O, was 5 O) 2.75 -230 -145 -144 -154 0.43", "In 28 (6 O, was 5 O) 2.77 -252 -152 -150 -162 0.93", "O 113 (In2Ga) 3.18 5.33 5.40 5.04 5.67 0.26", "O 142 (InGaZn2, was InGaZn) 3.34 4.17 3.63 3.49 3.74 0.75", "Zn 61 (4 O) 3.41 37.8 38.9 39.8 39.5 0.28", "O 101 (InZn2) 3.44 5.49 5.03 4.66 5.23 0.45", "O 155 (In4) 3.52 3.98 2.61 2.53 2.64 0.83", "Zn 62 (3 O, was 4 O) 3.63 13.4 31.2 31.1 31.2 0.36", "O 107 (In3, was In4) 3.63 3.11 3.54 3.27 3.67 0.33", "O 75 (In2Ga2) 3.82 4.79 4.74 4.54 4.88 0.44", "Ga 48 (4 O) 3.82 20.5 7.6 7.7 7.9 0.66", "Ga 55 (4 O) 3.82 26.8 -22.4 -22.3 -23.2 0.99", "In 1 (5 O, was 6 O) 3.96 286 -339 -334 -357 0.44", "O 129 (In2Ga) 3.98 6.24 5.88 5.50 6.11 0.47"]}, "run_times": ["r²SCAN ground state, with core levels and field gradients, in VASP, 2 runs (168 to 169 atoms): 403 to 625 s each on 16 vCPUs (AMD EPYC, Intel Xeon).", "LAK ground state, with core levels and field gradients, in VASP (169 atoms): 1,052 s on 16 vCPUs (AMD EPYC).", "HSE06 ground state, with core levels and field gradients, in VASP (169 atoms): 3,329 s on 16 vCPUs (AMD EPYC)."]}